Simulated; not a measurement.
{"formula": "Y2MnGaC", "space_group": "P4/mmm", "property": "Bader charges", "method": {"name": "r²SCAN, with Bader's analysis of the density", "program": "our DFT code", "known_error": "In our tests on over 100 crystals, our DFT code's and VASP's mean charges of an element differed by 0.01 e in the median, and by about 0.3 e at most, in perchlorates, where our DFT code's match a calculation with all the electrons."}, "notes": ["A Bader charge is not an oxidation state: in a salt it's usually smaller, and in an alloy it also counts how the atoms share the space.", "Our own script averages the atoms' charges, and gives any maximum of the density on a bond between two like atoms of a non-metal or metalloid to those atoms.", "Electrons between the atoms, as in an electride, count as an atom's unless the density has a maximum there.", "The remaining notes are on the crystal's structure and ground state.", "r²SCAN can give a metal moments that are too large, or that the real one lacks, and can choose the wrong order."], "structure": {"cell": {"a": 4.925, "c": 3.946}, "sites": [["Y", "2e", 0, 0.5, 0.5], ["Mn", "1a", 0, 0, 0], ["Ga", "1c", 0.5, 0.5, 0], ["C", "1b", 0, 0, 0.5]], "relaxed_in": "r²SCAN", "starting_structure": "a calculated one from the Alexandria database"}, "values": {"mean_charges_e": {"Y": 1.64, "Mn": 0.36, "Ga": -1.61, "C": -2.04}, "mean_basin_volumes_Å3": {"Y": 15.9, "Mn": 17.0, "Ga": 31.5, "C": 15.5}}, "ground_state": {"method": "r²SCAN", "program": "our DFT code", "energy_above_hull_meV_per_atom": 0, "magnetic_order": "antiferromagnetic"}, "run_times": {"this_property": ["Our DFT code, r²SCAN single point with Bader charges (10 atoms, 490 k-points, spin-polarised): 15 s on 16 vCPUs (AMD EPYC)."]}}